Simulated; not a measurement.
{"formula": "Y2O3", "space_group": "Ia-3", "property": "sound speeds, the Debye temperature, and rough estimates of the thermal conductivity", "method": {"name": "Christoffel's equation for sound, starting from the crystal as relaxed in vdW-DF2", "program": "VASP 6.6.1", "run_in": "vdW-DF2", "by_quantity": ["Debye temperature, longitudinal speed of sound, transverse speed of sound: vdW-DF2, from the elastic constants"], "in_general": "The elastic constants, from strained cells in the ground state's own method, give the speeds and the Debye temperature. Cahill's model gives the conductivity of a glass, and Slack's formula a rough one for the crystal, with no scattering calculated and the anharmonicity guessed from Poisson's ratio. In our test on 51 measured crystals, with r²SCAN's elastic constants, Slack's was typically off by a factor of 2.6, either way. The ground state's own program gives the stresses. Our own scripts fit the elastic constants to them, and apply the published formulas."}, "values": {"longitudinal_sound_speed_of_a_polycrystal_in_km/s": 6.64, "shear_sound_speed_of_a_polycrystal_in_km/s": 3.52, "Debye_mean_of_the_sound_speeds_in_km/s": 3.93, "highest_sound_speed_in_any_direction_in_km/s": 6.75, "lowest_sound_speed_in_any_direction_in_km/s": 3.29, "acoustic_impedance_of_a_polycrystal_in_MRayl": 31.5, "Debye_temperature_from_the_elastic_constants_in_K": 466, "least_lattice_thermal_conductivity_at_300_K_by_Cahill's_model_in_W/(m_K)": 1.02, "lattice_thermal_conductivity_at_300_K_by_Slack's_formula_in_W/(m_K)": 3.1}, "structure": {"cell": {"a": 10.815}, "sites": [["Y", "8a", 0, 0, 0], ["Y", "24d", 0.2813, 0, 0.25], ["O", "48e", 0.0982, 0.1413, 0.6297]], "relaxed_in": "vdW-DF2", "starting_structure": "a measured one from the Crystallography Open Database"}, "notes_on_the_results": {"notes": ["Sound, from the elastic constants by VASP's vdW-DF2: in a polycrystal 6.64 km/s lengthwise and 3.52 in shear, from a bulk modulus of 130 GPa, a shear modulus of 58.8 GPa and a density of 4.74 g/cm³. Its acoustic impedance is 31.5 MRayl.", "The three waves' speeds in km/s are 6.48, 3.68 and 3.68 along a. Over all directions they range from 3.29 to 6.75.", "Debye temperature: 466 K, from a mean speed of 3.93 km/s, which is over the single crystal's directions and weights the slowest waves most.", "Cahill's model gives 1.02 W/(m K) at 300 K for the conductivity that its lattice would have as a glass, which is roughly the least that it could have.", "Slack's formula gives 3.1 W/(m K) at 300 K, for 40 atoms in the primitive cell and a Grüneisen parameter of 1.80, which is only guessed from Poisson's ratio, 0.30. No scattering of phonons was calculated."]}, "run_times": {"this_calculation": ["The learned potential PET-OMat, finite-difference Hessian to precondition DFT's relaxation, 3 runs (40 atoms): 8 to 12 s each on 4 vCPUs (Intel Xeon), summing to 32 s.", "VASP, vdW-DF2 relaxation in a fixed cell for the elastic constants, 3 runs (40 atoms, 3×3×3 k-mesh): from 8.4 min (3 steps) to 2.5 h (10 steps) on 32 vCPUs, summing to 4.4 h.", "Together these used 142 vCPU-hours."]}}